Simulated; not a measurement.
{"series": "Grain boundaries in Ta (bcc): the misorientation of the (113) twin, on other planes through [1-10]", "what_changes": "the plane's inclination to (113)", "about": "These values are gathered from the members' own records, and the series may have further members that aren't given here. A pair of members is compared in the methods that have both. The methods disagree on it if two put it in opposite orders, each by more than any stated margin, and it's otherwise too close to tell if one is within that margin. Signs are counted likewise. A percentage is null where the mean size is within the margin. Agreement between methods doesn't show that they're right.", "quantities": [{"quantity": "the boundary's energy, in J/m²", "methods_and_checks": ["DFT at 0 K in the DFT code, on the lowest form that a search with potentials found, but for any that was set aside. r²SCAN relaxed it, and PBEsol and RPBE are single points, scaled to their own bulk volumes. The parted faces keep the boundary's repeat, with no larger reconstruction, and may keep part of the boundary. This sort missed its lab check, of clean boundaries in metals. The median of three of our higher-energy boundaries stood for a polycrystal. The energies were measured hot, and ours are at 0 K. Works of separation are unchecked."], "members": [{"member": "0.0°, Σ11 (113)[1-10] symmetric tilt boundary", "r²SCAN": 1.361, "PBEsol": 1.394, "RPBE": 1.264}, {"member": "19.5°, Σ11 (7 7 10)/(1 1 14)[1-10] asymmetric tilt boundary", "note": "A lower candidate was set aside, since its grains had distorted to their middles or its relaxation hadn't ended. The grains are distorted even in their middles (an atom's neighbours lie up to 0.18 Å from their places), so the two boundaries interact. ", "r²SCAN": 1.374, "PBEsol": 1.403, "RPBE": 1.273}, {"member": "35.3°, Σ11 (554)/(-1-18)[1-10] asymmetric tilt boundary", "note": "The grains are distorted even in their middles (an atom's neighbours lie up to 0.14 Å from their places), so the two boundaries interact. ", "r²SCAN": 1.488, "PBEsol": 1.527, "RPBE": 1.385}, {"member": "54.7°, Σ11 (441)/(-2-25)[1-10] asymmetric tilt boundary", "note": "The grains are distorted even in their middles (an atom's neighbours lie up to 0.19 Å from their places), so the two boundaries interact. ", "r²SCAN": 1.458, "PBEsol": 1.504, "RPBE": 1.356}, {"member": "90.0°, Σ11 (332)[1-10] symmetric tilt boundary", "r²SCAN": 1.245, "PBEsol": 1.274, "RPBE": 1.163}], "agreement": {"margin": 0.02, "all methods": {"on_each_member's_sign": {"agree": 5, "disagree": 0}, "on_each_pair's_order": {"agree": 9, "disagree": 0, "too_close_to_tell": 1}}, "PBEsol against r²SCAN": {"on_each_member's_sign": {"agree": 5, "disagree": 0}, "on_each_pair's_order": {"agree": 9, "disagree": 0, "too_close_to_tell": 1}, "mean_difference": 0.0352, "mean_absolute_difference_as_percent_of_the_mean_size": 2.5, "mean_absolute_difference_in_changes_between_members_as_percent_of_their_mean_size": 7.5}, "RPBE against r²SCAN": {"on_each_member's_sign": {"agree": 5, "disagree": 0}, "on_each_pair's_order": {"agree": 9, "disagree": 0, "too_close_to_tell": 1}, "mean_difference": -0.097, "mean_absolute_difference_as_percent_of_the_mean_size": 7.0, "mean_absolute_difference_in_changes_between_members_as_percent_of_their_mean_size": 8.1}}}, {"quantity": "the work of separation, in J/m²", "methods_and_checks": ["DFT at 0 K in the DFT code, on the lowest form that a search with potentials found, but for any that was set aside. r²SCAN relaxed it, and PBEsol and RPBE are single points, scaled to their own bulk volumes. The parted faces keep the boundary's repeat, with no larger reconstruction, and may keep part of the boundary. This sort missed its lab check, of clean boundaries in metals. The median of three of our higher-energy boundaries stood for a polycrystal. The energies were measured hot, and ours are at 0 K. Works of separation are unchecked."], "members": [{"member": "0.0°, Σ11 (113)[1-10] symmetric tilt boundary", "r²SCAN": 4.5, "PBEsol": 4.61, "RPBE": 3.84}, {"member": "19.5°, Σ11 (7 7 10)/(1 1 14)[1-10] asymmetric tilt boundary", "note": "A lower candidate was set aside, since its grains had distorted to their middles or its relaxation hadn't ended. The grains are distorted even in their middles (an atom's neighbours lie up to 0.18 Å from their places), so the two boundaries interact. ", "r²SCAN": 4.46, "PBEsol": 4.58, "RPBE": 3.82}, {"member": "35.3°, Σ11 (554)/(-1-18)[1-10] asymmetric tilt boundary", "note": "The grains are distorted even in their middles (an atom's neighbours lie up to 0.14 Å from their places), so the two boundaries interact. ", "r²SCAN": 4.3, "PBEsol": 4.4, "RPBE": 3.67}, {"member": "54.7°, Σ11 (441)/(-2-25)[1-10] asymmetric tilt boundary", "note": "The grains are distorted even in their middles (an atom's neighbours lie up to 0.19 Å from their places), so the two boundaries interact. ", "r²SCAN": 4.22, "PBEsol": 4.27, "RPBE": 3.59}, {"member": "90.0°, Σ11 (332)[1-10] symmetric tilt boundary", "r²SCAN": 4.55, "PBEsol": 4.63, "RPBE": 3.89}], "agreement": {"margin": 0.04, "all methods": {"on_each_member's_sign": {"agree": 5, "disagree": 0}, "on_each_pair's_order": {"agree": 8, "disagree": 0, "too_close_to_tell": 2}}, "PBEsol against r²SCAN": {"on_each_member's_sign": {"agree": 5, "disagree": 0}, "on_each_pair's_order": {"agree": 8, "disagree": 0, "too_close_to_tell": 2}, "mean_difference": 0.092, "mean_absolute_difference_as_percent_of_the_mean_size": 2.1, "mean_absolute_difference_in_changes_between_members_as_percent_of_their_mean_size": 19.8}, "RPBE against r²SCAN": {"on_each_member's_sign": {"agree": 5, "disagree": 0}, "on_each_pair's_order": {"agree": 9, "disagree": 0, "too_close_to_tell": 1}, "mean_difference": -0.644, "mean_absolute_difference_as_percent_of_the_mean_size": 14.6, "mean_absolute_difference_in_changes_between_members_as_percent_of_their_mean_size": 10.5}}}, {"quantity": "the excess volume, in Å³/Å²", "methods_and_checks": ["DFT at 0 K in the DFT code, on the lowest form that a search with potentials found, but for any that was set aside. r²SCAN relaxed it, and PBEsol and RPBE are single points, scaled to their own bulk volumes. The parted faces keep the boundary's repeat, with no larger reconstruction, and may keep part of the boundary. This sort missed its lab check, of clean boundaries in metals. The median of three of our higher-energy boundaries stood for a polycrystal. The energies were measured hot, and ours are at 0 K. Works of separation are unchecked."], "members": [{"member": "0.0°, Σ11 (113)[1-10] symmetric tilt boundary", "r²SCAN": 0.24}, {"member": "19.5°, Σ11 (7 7 10)/(1 1 14)[1-10] asymmetric tilt boundary", "note": "A lower candidate was set aside, since its grains had distorted to their middles or its relaxation hadn't ended. The grains are distorted even in their middles (an atom's neighbours lie up to 0.18 Å from their places), so the two boundaries interact. ", "r²SCAN": 0.2}, {"member": "35.3°, Σ11 (554)/(-1-18)[1-10] asymmetric tilt boundary", "note": "The grains are distorted even in their middles (an atom's neighbours lie up to 0.14 Å from their places), so the two boundaries interact. ", "r²SCAN": 0.12}, {"member": "54.7°, Σ11 (441)/(-2-25)[1-10] asymmetric tilt boundary", "note": "The grains are distorted even in their middles (an atom's neighbours lie up to 0.19 Å from their places), so the two boundaries interact. ", "r²SCAN": 0.15}, {"member": "90.0°, Σ11 (332)[1-10] symmetric tilt boundary", "r²SCAN": 0.1}]}]}